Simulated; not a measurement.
{"formula": "Ca2(O2)F5", "space_group": "Cmmm", "property": "magnetic ground state among collinear orders", "method": {"name": "r²SCAN", "program": "dft", "known_error": "On insulators without a U in our tests, it told rightly whether a magnet has a net moment or is an antiferromagnet in 124 of 135, missed measured ordered moments by 0.4 μB on average, and gave an order to 9 of 22 that really have none."}, "notes": ["The moments are spins alone, and a site's is that within a sphere whose radius is about 0.4 of its atom's shortest bond.", "A label such as F3 counts that element's sites, in the structure's order.", "Where the moments lie on non-metals, the gap in r²SCAN can be far narrower than a hybrid functional's."], "caution": "Some of these results are doubtful; see the notes after them.", "values": {"magnetic_order": "ferromagnetic", "kind_of_order_is_decided_in_this_method": false, "net_moment_μB_per_formula_unit": 1.0, "magnetisation_T": 0.084, "site_moments_μB": {"O": 0.32, "F3": -0.1}, "list_of_orders": [{"order": "parallel spins", "energy_meV_per_magnetic_atom": 0}, {"order": "spins opposed in none of the O–O pairs at 4.26 Å, all at 4.51 Å and none at 6.46 Å", "energy_meV_per_magnetic_atom": 0.0}, {"order": "spins opposed in none of the O–O pairs at 4.26 Å, none at 4.51 Å and all at 6.46 Å", "energy_meV_per_magnetic_atom": 0.1}, {"order": "spins opposed in none of the O–O pairs at 4.26 Å, all at 4.51 Å and all at 6.46 Å", "energy_meV_per_magnetic_atom": 0.1}]}, "structure": {"cell": {"a": 4.265, "b": 14.486, "c": 4.505}, "sites": [["Ca", "4i", 0, 0.1493, 0], ["O", "4j", 0, 0.4604, 0.5], ["F", "2a", 0, 0, 0], ["F", "4i", 0, 0.3107, 0], ["F", "4j", 0, 0.1232, 0.5]], "relaxed_in": "r²SCAN", "starting_structure": "a calculated one from the Alexandria database"}, "ground_state": {"method": "r²SCAN", "program": "dft", "energy_above_hull_meV_per_atom": 118}, "notes_on_the_results": {"notes": ["By their coarse meshes of k-points, the list's energies can be several meV off.", "The magnetic order is undecided, since the lowest states are too close to rank with confidence. One of them has opposed spins and no net moment, and the values are for another.", "This is the lowest state found from seven collinear starts. The list's distances and energies, per O, are from rougher runs with fewer k-points, on the structure relaxed from parallel spins. With the full k-points, and relaxed only where that promised a gain, the best other state lies within 0.1 meV per O of it. The list leaves out further states, from +2.1 up."]}}